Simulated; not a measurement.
{"property": "energy of a planar fault in a random alloy", "host": "Au", "host_structure": "fcc", "alloy": "none", "fault": "intrinsic stacking fault on (1 1 1)", "series": ["The intrinsic stacking fault on (1 1 1) in fcc Au(1−x)Pd(x)", "The intrinsic stacking fault on (1 1 1) in fcc Au(1−x)Pt(x)"], "definition": "The energy is the excess over the same cell before it slips, for each unit of area. This is a pure end of the alloys' series, in their cell and settings, which are less converged than those of a pure crystal's own record.", "method": "r²SCAN, with plane waves and PAW, in a leaning periodic cell of 72 atoms with no vacuum, and one fault in its 14 Å. Its volume and atoms were relaxed. After each slip the atoms and the cell's height relaxed again. The plane waves faded out smoothly about a cutoff of 420 eV, with Gaussian smearing of 0.2 eV, and energies are taken to zero width. It was relaxed on 3×3×2 k-points, and its energy is on 5×5×4. The DFT code's search for lower electronic states ran on each final structure, on the coarser mesh, and included magnetic ones. PBEsol and RPBE repeated it as single points on r²SCAN's structures, at 330 and 330 eV. The structures were scaled by 0.990 for PBEsol and 1.018 for RPBE, which brings the pure host to that functional's own volume. There is no spin–orbit coupling, and no vibration or temperature.", "known_errors": "The changes from the pure host missed their check against six measured alloys, of Cu, Ag, Ni and Ge. All fell, as measured, but five fell too far, and the median error was 91% (19 mJ/m²). In Cu that can take the energy below zero, where the measured ones stay positive. The one semiconductor was GeSi, whose measured change is within its own error. Real alloys needn't be random. Denser k-meshes moved three metallic alloys' energies by about 2 mJ/m² or less, which is up to a third of a small one. Six pure metals in this short cell were within 3 mJ/m² of their own records, which is 16% for Ag. Dilute cells from different seeds can be alike, and then understate the error. ", "fault_energy_mJ_per_m2": {"r2SCAN": 30.5, "PBEsol": 33.0, "RPBE": 24.3}, "agreement": "The methods agree on the sign. They span 8.7, or 30% of their mean size.", "at_the_fault_r2SCAN": {"on_the_coarser_mesh_mJ_per_m2": 59.5, "expansion_along_the_normal_ang": 0.05, "bonds_across_a_plane": {"Au–Au": {"count": 36.0, "mean_ang": 2.938}}}, "before_the_slip_r2SCAN": {"a_ang": 4.124, "a_over_the_host's": 1.0, "bonds_in_the_cell": {"Au–Au": {"count": 432.0, "mean_ang": 2.916}}, "mean_bader_charges_e": {"Au": 0.0}, "cell_ang": [[8.749, -5.051, 0.0], [0.0, 10.103, 0.0], [0.0, 0.0, 14.288]], "atoms_ang": ["Au 1.458 0.842 1.191", "Au 2.916 3.368 1.191", "Au 4.375 0.842 1.191", "Au 5.833 3.368 1.191", "Au 7.291 0.842 1.191", "Au 0.000 8.419 1.191", "Au 1.458 5.893 1.191", "Au 2.916 -1.684 1.191", "Au 4.375 5.893 1.191", "Au 5.833 -1.684 1.191", "Au 7.291 -4.210 1.191", "Au 0.000 3.368 1.191", "Au 2.916 1.684 3.572", "Au 4.375 4.210 3.572", "Au 5.833 1.684 3.572", "Au 7.291 4.210 3.572", "Au 0.000 6.735 3.572", "Au 1.458 -0.842 3.572", "Au 2.916 6.735 3.572", "Au 4.375 -0.842 3.572", "Au 5.833 -3.368 3.572", "Au 7.291 -0.842 3.572", "Au 0.000 1.684 3.572", "Au 1.458 4.210 3.572", "Au 0.000 0.000 5.953", "Au 1.458 2.526 5.953", "Au 2.916 0.000 5.953", "Au 4.375 2.526 5.953", "Au 5.833 0.000 5.953", "Au 7.291 2.526 5.953", "Au 0.000 5.051 5.953", "Au 1.458 7.577 5.953", "Au 2.916 5.051 5.953", "Au 4.375 -2.526 5.953", "Au 5.833 5.051 5.953", "Au 7.291 -2.526 5.953", "Au 1.458 0.842 8.334", "Au 2.916 3.368 8.334", "Au 4.375 0.842 8.334", "Au 5.833 3.368 8.334", "Au 7.291 0.842 8.334", "Au 0.000 8.419 8.334", "Au 1.458 5.893 8.334", "Au 2.916 -1.684 8.334", "Au 4.375 5.893 8.334", "Au 5.833 -1.684 8.334", "Au 7.291 -4.210 8.334", "Au 0.000 3.368 8.334", "Au 2.916 1.684 10.716", "Au 4.375 4.210 10.716", "Au 5.833 1.684 10.716", "Au 7.291 4.210 10.716", "Au 0.000 6.735 10.716", "Au 1.458 -0.842 10.716", "Au 2.916 6.735 10.716", "Au 4.375 -0.842 10.716", "Au 5.833 -3.368 10.716", "Au 7.291 -0.842 10.716", "Au 0.000 1.684 10.716", "Au 1.458 4.210 10.716", "Au 0.000 0.000 13.097", "Au 1.458 2.526 13.097", "Au 2.916 0.000 13.097", "Au 4.375 2.526 13.097", "Au 5.833 0.000 13.097", "Au 7.291 2.526 13.097", "Au 0.000 5.051 13.097", "Au 1.458 7.577 13.097", "Au 2.916 5.051 13.097", "Au 4.375 -2.526 13.097", "Au 5.833 5.051 13.097", "Au 7.291 -2.526 13.097"]}, "run_times": ["r²SCAN relaxation of the perfect crystal, in the DFT code (1 atoms): 12 s on 8 vCPUs (AMD EPYC).", "r²SCAN relaxation and single point of the perfect alloy, in the DFT code (72 atoms): 286 s on 16 vCPUs (AMD EPYC).", "r²SCAN relaxation and single point of the alloy, slipped on one plane, in the DFT code (72 atoms): 358 s on 16 vCPUs (AMD EPYC).", "PBEsol search for the perfect crystal's volume, in the DFT code (1 atoms): 5 s on 8 vCPUs (AMD EPYC).", "PBEsol single points on r²SCAN's structures, in the DFT code, 2 runs (72 atoms): 123 to 180 s each on 16 vCPUs (AMD EPYC 9755, Intel Xeon 6975P-C).", "RPBE search for the perfect crystal's volume, in the DFT code (1 atoms): 5 s on 8 vCPUs (AMD EPYC).", "RPBE single points on r²SCAN's structures, in the DFT code, 2 runs (72 atoms): 76 to 108 s each on 16 vCPUs (Intel Xeon 6975P-C)."]}